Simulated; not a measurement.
{"formula": "BiSe2", "space_group": "C2/m", "property": "point defect", "of": {"defect": "P on Se's site", "site": ["Se", "4i", 0.3903, 0, 0.9299]}, "method": {"name": "DD-RSH-CAM supercell at one k-point, with the atoms held where r²SCAN+rVV10 left them after a search in PBEsol, and corrected for its size", "program": "VASP 6.6.1, with our DFT code for the band gap and the permittivities, and pydefect 0.10.1 for the correction", "known_error": "Four deep acceptors' levels were 0.4 to 1.2 eV deeper than measured."}, "notes": ["Charges from +3 to −1 were calculated, in a supercell of 48 atoms whose images lie 11.5 Å apart. There, at one mean-value k-point, away from Γ, VASP relaxed 19 defect structures with PBEsol, and then, with r²SCAN+rVV10, the best at each charge that the defect held. A relaxation stops, often at its first step in the second functional, once it is predicted to gain under 4 meV more in the first or 8 meV in the second, and that gain is counted. One that runs out of steps may have up to 50 meV left. The size correction (after Kumagai and Oba) uses a static permittivity of 13 to 93 by axis. Of two sites it is on the one that is lowest at a charge of −1, by 0.50 eV in PBEsol. Its other charges were started only there, and on another site its levels may differ.", "VASP then ran DD-RSH-CAM on six of the defect's structures and on the perfect cell, with the atoms held. Those are the states that were stable in r²SCAN or might become so, and the hybrid hasn't tested any other charge. The valence-band top is the perfect cell's highest level, moved by r²SCAN's step from its k-point to the true top, and the gap of 1.1 eV is DD-RSH-CAM's by our DFT code. These values leave out spin–orbit coupling, which narrows the ground state's gap by 0.50 eV. DD-RSH-CAM's share of exact exchange falls from 100% at short range to 8% at long range, which is the inverse of the crystal's electronic permittivity, and is half way between at 0.4 Å.", "Only the nearest neighbours are listed, so longer bonds may be left out.", "The remaining notes are on the crystal's structure and ground state.", "The ground state's two gaps alone don't show whether spin–orbit coupling has inverted the bands.", "Without spin–orbit coupling, the gap in r²SCAN+rVV10 of a compound of Pb, Bi or Po can be far wider than the real one, as it is in PbTe and Bi₂Te₃.", "With spin–orbit coupling a gap in r²SCAN+rVV10 is usually too narrow, unless the bands are inverted, so it needn't be nearer the real one than the gap without."], "caution": "The crystal's structure or ground state is in some doubt; see the notes after the results.", "values": {"host_band_gap_eV": 1.06, "stable_charges": [3, -1], "transition_levels": [{"charges": "+3/-1", "above_valence_band_eV": 0.55, "below_conduction_band_eV": 0.51}]}, "structure": {"cell": {"a": 11.213, "b": 4.103, "c": 8.035, "beta": 107.4}, "sites": [["Bi", "4i", 0.1013, 0, 0.3275], ["Se", "4i", 0.351, 0, 0.3911], ["Se", "4i", 0.3903, 0, 0.9299]], "relaxed_in": "r²SCAN+rVV10", "starting_structure": "a calculated one from the Alexandria database"}, "ground_state": {"method": "r²SCAN+rVV10", "program": "our DFT code", "energy_above_hull_meV_per_atom": 37, "magnetic_order": "none"}, "notes_on_the_results": {"notes": ["As the Fermi level rises through the gap, the defect's charge goes from +3 to −1. (+3/−1) lies 0.55 eV above the valence-band top and 0.51 eV below the conduction-band bottom. It takes more than one electron at once (negative U), and there the charge +2 lies 0.47 eV higher, +1 lies 0.38 eV higher and 0 lies 0.28 eV higher.", "Counting from the valence-band top, the study from r²SCAN+rVV10's energies, in HSE06's gap of 1.0 eV, has (+3/−1) at 0.38 eV. That puts (+3/−1) 0.65 eV below HSE06's conduction-band bottom.", "At a charge of −1, it has 1 Se at 2.30 Å and 2 Bi at 2.73 Å, where Se had 1 Se at 2.38 Å and 1 Bi at 2.93 Å. At a charge of +3, it has 3 Se at 2.23 to 2.40 Å, where Se had 1 Se at 2.38 Å, and lies 1.9 Å off the site, and one Se atom has moved 2.1 Å towards the defect's site.", "The remaining notes are on the crystal's structure and ground state.", "The crystal's relaxation moved far from the starting structure.", "The crystal's relaxation began in space group P-1 with 6 atoms in the primitive cell, and ended within 0.03 Å of the higher symmetry of space group C2/m.", "Another structure of this formula, one from the Materials Project in space group C2/m too but with its atoms arranged differently, lies 22 meV per atom below the crystal."]}, "run_times": {"this_property": ["Our DFT code, r²SCAN DFPT permittivity and Born charges with their ground state (6 atoms, 160 k-points, 972-point k-mesh for the density and further k-points of its own for the field's response): 92 s on 16 vCPUs (AMD EPYC).", "Our DFT code, RPA@r²SCAN dielectric matrix at one q-point with its ground state (6 atoms, 4 k-points, 736 empty bands, 150 eV screening cutoff): 13 s on 16 vCPUs (AMD EPYC).", "Our DFT code, DD-RSH-CAM single point (6 atoms, 105 k-points): 1.9 min on 16 vCPUs (AMD EPYC).", "Our DFT code, DD-RSH-CAM's screened stand-in single point with band energies (6 atoms, 105 k-points, bands at 8 k-points): 3.0 min on 16 vCPUs (AMD EPYC).", "Our DFT code, r²SCAN single point, 2 runs (6 atoms): 9 s (64 k-points) and 16 s (216 k-points) on 4 vCPUs (AMD EPYC).", "Our DFT code, r²SCAN single point with band energies (6 atoms, 160 k-points, bands at 371 k-points): 13 s on 16 vCPUs (AMD EPYC).", "Our DFT code, r²SCAN single point with band energies, 4 runs (6 atoms, 160 k-points): from 15 s (bands at 45 k-points) to 19 s (bands at 15 k-points) on 4 vCPUs (AMD EPYC), summing to 71 s.", "Our DFT code, HSE06 single point with band energies (6 atoms, 105 k-points, bands at 8 k-points): 3.0 min on 16 vCPUs (AMD EPYC).", "Our DFT code, r²SCAN single point with band energies (6 atoms, 120 k-points, bands at 4 k-points): 11 s on 4 vCPUs (AMD EPYC).", "Our DFT code, r²SCAN DFPT Γ-point phonons, permittivity and Born charges with their ground state (6 atoms, 160 k-points, 972-point k-mesh for the density and further k-points of its own for the field's response): 88 s on 16 vCPUs (AMD EPYC).", "pydefect, finite-size charge corrections, 30 runs: 2 to 4 s each on 4 vCPUs, summing to 73 s.", "Its runs, timed or not, include those on the perfect crystal, and the semilocal search for the defect's structures."]}}